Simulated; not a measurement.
{"formula": "Li4Ta3NbO12", "space_group": "R3", "property": "point defect", "of": {"defect": "Ti on Nb's site"}, "method": {"name": "HSE06 supercell at one k-point, with the atoms held where r²SCAN left them after a search in PBEsol, and corrected for its size", "program": "VASP 6.6.1, with our DFT code for the band gap and the permittivities, and pydefect 0.10.1 for the correction", "known_error": "Only two deep acceptors' levels were checked, which were 0.06 and 0.13 eV deeper than measured."}, "notes": ["Charges from +3 to −1 were calculated, in a supercell of 80 atoms whose images lie 10.3 Å apart. There, at one mean-value k-point, away from Γ, VASP relaxed 14 defect structures with PBEsol, and then, with r²SCAN, the best at each charge that the defect held. A relaxation stops, often at its first step in the second functional, once it is predicted to gain under 4 meV more in the first or 8 meV in the second, and that gain is counted. One that runs out of steps may have up to 50 meV left. The size correction (after Kumagai and Oba) uses a static permittivity of 32 to 41 by axis.", "Where Ti has a partly filled d or f shell, its levels are less sure, since its structures and spins are r²SCAN's, and a hybrid too can misplace such a shell.", "This Ti has no valence electron left to give once the defect's charge is −1, so at +3 the further holes are on the host's atoms, some of which may have formed a new bond. Only the nearest neighbours are listed, so longer bonds may be left out.", "In such a compound of Nb and Ta, HSE06's gap may be too wide as well as too narrow, and the levels' depths err with it.", "The remaining notes are on the crystal's structure and ground state.", "In a wide-gap oxide of Ti, V, Nb, Ta, Mo or W, the gap in r²SCAN is typically 0 to 15% below the measured edge of absorption, by our tests."], "caution": "Some of these results are doubtful; see the notes after them.", "structure": {"cell": {"a": 5.136, "c": 27.638}, "sites": [["Li", "3a", 0, 0, 0], ["Li", "3a", 0, 0, 0.2489], ["Li", "3a", 0, 0, 0.4987], ["Li", "3a", 0, 0, 0.7482], ["Ta", "3a", 0, 0, 0.1405], ["Ta", "3a", 0, 0, 0.3905], ["Ta", "3a", 0, 0, 0.8904], ["Nb", "3a", 0, 0, 0.6402], ["O", "9b", 0.0459, 0.7025, 0.3567], ["O", "9b", 0.0469, 0.3439, 0.1067], ["O", "9b", 0.0469, 0.3436, 0.6066], ["O", "9b", 0.0471, 0.703, 0.8567]], "relaxed_in": "r²SCAN", "starting_structure": "an ordered model of a disordered alloy, made by putting other elements into a structure from the Materials Project or the Crystallography Open Database and relaxing it with the learned potential PET-OMat"}, "values": {"host_band_gap_eV": 5.18, "stable_charges": null, "transition_levels": [{"charges": "+3/+2", "above_valence_band_eV": 1.27, "below_conduction_band_eV": 3.91}, {"charges": "+2/-1", "above_valence_band_eV": null, "below_conduction_band_eV": null}]}, "ground_state": {"method": "r²SCAN", "program": "our DFT code", "energy_above_hull_meV_per_atom": 1, "magnetic_order": "none"}, "notes_on_the_results": {"notes": ["VASP then ran HSE06 on six of the defect's structures and on the perfect cell, with the atoms held. Those are the states that were stable in r²SCAN or might become so, and the hybrid hasn't tested any other charge. The valence-band top is the perfect cell's highest level, moved by r²SCAN's step from its k-point to the true top, and the gap of 5.2 eV is HSE06's by our DFT code. These values leave out spin–orbit coupling, which narrows the ground state's gap by 0.08 eV.", "The study in r²SCAN has these doubts. The closed shell at a charge of +1 came out unstable beside a stable open one, from whose structure it wasn't started. So a lower form or spin of it may have been missed, and its energy and levels aren't settled. The hybrid ran only on its structures, so a level beside a charge of +1 isn't settled here either.", "As the Fermi level rises through the gap, the defect's charge seems to go from +3 to +2, then −1. (+3/+2) lies 1.27 eV above the valence-band top and 3.91 eV below the conduction-band bottom. (+2/−1) isn't settled, and came out 1.27 eV above the valence-band top and 3.91 eV below the conduction-band bottom. It takes more than one electron at once (negative U), and there the charge +1 lies 0.23 eV higher and 0 lies 0.30 eV higher.", "Counting from the valence-band top, the study from r²SCAN's energies, in the same gap, has (+3/+2) at 1.09 eV; (+2/−1) at 1.17 eV. Not all of that study's levels are settled.", "At a charge of −1, it has 6 O at 1.87 to 2.09 Å, where Nb had 6 O at 1.90 to 2.09 Å. At a charge of +2, with one unpaired electron and 91% of the atoms' spin on two O, it has 6 O at 1.82 to 2.12 Å, where Nb had 6 O at 1.90 to 2.09 Å, and lies 0.6 Å off the site, and one O atom has moved 1.0 Å off its site. At a charge of +3, it has 5 O at 1.78 to 2.04 Å, where Nb had 6 O at 1.90 to 2.09 Å, and lies 0.6 Å off the site, and one O atom has moved 1.5 Å off its site.", "At a charge of +1, HSE06 leaves a force of 0.9 eV/Å, net of any in the perfect cell, on an atom of a localised state that misses being stable by 0.23 eV, so that state might gain up to some tenths of an eV by relaxing."]}, "run_times": {"this_property": ["Our DFT code, r²SCAN single point (20 atoms, 49 k-points): 9 s on 4 vCPUs (AMD EPYC).", "Our DFT code, HSE06 single point with band energies (20 atoms, 32 k-points, bands at 4 k-points): 54 s on 16 vCPUs (AMD EPYC).", "Our DFT code, r²SCAN single point with band energies (20 atoms, 108 k-points, bands at 4 k-points): 15 s on 4 vCPUs (AMD EPYC).", "Our DFT code, r²SCAN DFPT Γ-point phonons, permittivity and Born charges with their ground state (20 atoms, 49 k-points, 49-point k-mesh for the density and further k-points of its own for the field's response): 32 s on 16 vCPUs (AMD EPYC).", "pydefect, finite-size charge corrections, 26 runs: 2 to 3 s each on 4 vCPUs (AMD EPYC), summing to 59 s.", "Its runs, timed or not, include those on the perfect crystal, and the semilocal search for the defect's structures."]}}